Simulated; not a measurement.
{"formula": "Tl3PO3S", "space_group": "P6_3", "property": "refractive index and optical absorption", "method": {"name": "r²SCAN+rVV10 by independent particles, moved to HSE06's gap, without excitons, local fields, phonons or spin–orbit coupling", "program": "dft", "known_error": "In our tests on 54 crystals with direct gaps over 1.2 eV, it missed the refractive index measured below the gap by 3% on average, while Abbe numbers were about a quarter too high, and absorption near the edge was often only half the measured."}, "notes": ["Local fields, which are strong in a molecule or a molecular ion, would lower the index most along its bonds, and can halve the birefringence. If p, d or f levels of Tl form a band edge, spin–orbit coupling mixes them, which can brighten a weak or forbidden transition, though not one that parity forbids.", "The onsets share the error of HSE06's gap. In our tests on 56 compounds of Tl, Pb or Bi, HSE06 without spin–orbit coupling missed the measured gap by 0.5 eV on average, and was usually too wide.", "Coordinates of k are in the reciprocal axes of the conventional cell.", "The remaining notes are on the crystal's structure and ground state.", "The gap in r²SCAN+rVV10 is typically 20 to 30% too narrow, by our tests.", "With spin–orbit coupling a gap in r²SCAN+rVV10 is usually too narrow, so it needn't be nearer the real one than the gap without."], "caution": "Some of these results are doubtful; see the notes after them.", "values": {"refractive_index_at_long_wavelengths": 2.27, "electronic_permittivity": 5.16, "refractive_index_at_589_nm": 2.42, "refractive_index_at_589_nm_by_polarisation": {"across c": 2.38, "along c": 2.5}, "birefringence_at_long_wavelengths": 0.094, "birefringence_at_589_nm": 0.122, "abbe_number": 11, "onset_of_direct_absorption_at_1_per_μm_eV": 3.32, "onset_above_band_gap_eV": 0.21, "onset_of_direct_absorption_at_10_per_μm_eV": 3.55, "direct_absorption_at_589_nm_per_μm": 0, "efficiency_of_an_ideal_solar_cell_0.5_μm_thick_by_direct_absorption_percent": 2.0}, "structure": {"cell": {"a": 8.413, "c": 5.664}, "sites": [["Tl", "6c", 0.07, 0.3277, 0], ["P", "2b", "1/3", "2/3", 0.6035], ["O", "6c", 0.1328, 0.5657, 0.6867], ["S", "2b", "1/3", "2/3", 0.2359]], "relaxed_in": "r²SCAN+rVV10", "starting_structure": "a calculated one, made by putting other elements into a structure from the Materials Project or the Crystallography Open Database and relaxing it with the learned potential PET-OMat"}, "ground_state": {"method": "r²SCAN+rVV10", "program": "dft", "energy_above_hull_meV_per_atom": 44, "magnetic_order": "none"}, "notes_on_the_results": {"notes": ["Every transition is moved up by 0.41 eV, which makes the least direct gap 3.26 eV, as in HSE06. The band gap in HSE06 is 3.10 eV, and without phonons nothing is absorbed between the two.", "The transition across r²SCAN+rVV10's least direct gap, at a point near k = (0, 0, 0.07), is weak: its Kane energy 2|p|²/m is 0.41 eV, as a mean over polarisations (0.61 across c and 0.00 along c). The first transition at that point whose mean Kane energy is 1 eV or more lies 0.44 eV higher.", "The polarisations' onsets lie close together: their spread, from where one reaches 1 per μm to where all do, is 0.01 eV.", "Up to 10 eV, the mean ε₂, smoothed by 0.1 eV, has peaks of 8.6 at 4.6 eV and 6.5 at 6.0 eV.", "Sunlight (AM1.5G) offers 1.3 mA/cm² above the band gap of 3.10 eV, of which a film 500 nm thick on a mirror, with no reflection at its front, absorbs 0.8 by direct transitions. With only the radiative loss of a perfect absorber with that gap, a film's efficiency would be 2.0%.", "Spin–orbit coupling, which is left out, narrows the least direct gap by 0.18 eV, and may move the onsets by as much."]}, "run_times": {"this_property": ["HSE06 single point with band energies (16 atoms, 36 k-points, bands at 6 k-points): 60 s on 16 vCPUs (Intel Xeon).", "r²SCAN+rVV10 single point with independent-particle optics (16 atoms, 80 k-points, 134 bands, k·p interpolation between the k-points): 28 s on 4 vCPUs (AMD EPYC).", "r²SCAN+rVV10 single point with independent-particle optics (16 atoms, 80 k-points, 1 k-point for the optics, 31 empty bands): 20 s on 4 vCPUs (AMD EPYC).", "Together these used 19 vCPU-minutes."]}}